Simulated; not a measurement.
{"formula": "Mg4Ag2Zn", "space_group": "R-3m", "property": "plasma frequency and Fermi velocity", "method": {"name": "r²SCAN", "program": "The DFT code and BoltzTraP2 26.3.1", "known_error": "In our tests on 28 metals, its plasma frequencies missed the measured ones by 13% in the median and were mostly too high, most of all in the magnets Fe and FeSn, at 1.7 and 2.6 times the measured."}, "notes": ["BoltzTraP2 interpolated the bands from 396 irreducible k-points. The sums over the Fermi surface are at 300 K, without spin–orbit coupling. The plasma frequency is Drude's, unscreened. All electrons are taken to have one mean free path λ, which isn't calculated. Correlations that make electrons heavier are left out."], "structure": {"cell": {"a": 4.619, "c": 22.3}, "sites": [["Mg", "6c", 0, 0, 0.1283], ["Mg", "6c", 0, 0, 0.38], ["Ag", "6c", 0, 0, 0.2538], ["Zn", "3a", 0, 0, 0]], "relaxed_in": "r²SCAN", "starting_structure": "a calculated one from the Alexandria database"}, "values": {"plasma_frequency_eV": 6.7, "rms_fermi_velocity_1e5_m_per_s": 10.9, "resistivity_times_mean_free_path_1e-16_ohm_m2": 12.4, "lowest_plasma_frequency_eV": 6.29, "highest_plasma_frequency_eV": 6.9, "resistivity_times_mean_free_path_along_best_axis_1e-16_ohm_m2": 11.8, "resistivity_times_mean_free_path_along_worst_axis_1e-16_ohm_m2": 13.9}, "ground_state": {"method": "r²SCAN", "program": "dft", "energy_above_hull_meV_per_atom": 65, "magnetic_order": "none"}, "notes_on_the_results": {"notes": ["The plasma frequency is 6.90 eV in the ab plane and 6.29 along c, with a root mean square of 6.70. On their own k-mesh, these sums have 0.29 states per eV and atom at the Fermi level.", "The resistivity times λ is 11.8 × 10⁻¹⁶ Ω m² in the ab plane and 13.9 along c, with a harmonic mean of 12.4."]}, "run_times": {"this_property": ["r²SCAN single point with band energies, 2 runs (7 atoms, 392 k-points): 12 s (bands at 58 k-points) and 17 s (bands at 144 k-points) on 4 vCPUs (Intel Xeon).", "r²SCAN single point with band energies, 3 runs (7 atoms, 392 k-points): from 8 s (bands at 396 k-points) to 12 s (bands at 320 k-points) on 16 vCPUs (AMD EPYC), summing to 29 s.", "BoltzTraP2, band interpolation and Boltzmann transport, 3 runs (7 atoms, 5 bands): from 11 s (58 irreducible k-points) to 15 s (396 irreducible k-points) on 4 vCPUs (AMD EPYC), summing to 38 s.", "Together these used 12 vCPU-minutes."]}}